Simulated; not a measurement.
{"formula": "GdI4", "space_group": "C2/m", "property": "orbital make-up of the electronic states", "method": {"name": "r²SCAN+rVV10, with Löwdin's projections of the states", "program": "our DFT code", "known_error": "In our tests on 61 crystals, our DFT code and VASP agreed within 0.05 eV on a centre and 1 point on a share nine times in ten, but another choice of orbitals often changes a share by 10 to 60% of itself, and typically moves a centre by 0.1 eV, or by 0.3 for an early metal's d and 0.7 for a metal's p."}, "notes": ["Our DFT code projects the states on free atoms' orbitals, made orthogonal by Löwdin's method, and our own script averages over energy, so counts and shares are approximate.", "A shell's centre is the mean energy of the middle 80% of its filled states, over all its element's atoms, and its marks are the means around their 10% and 90% points. Its count includes its share of the bonds, so a formally empty shell has one too.", "r²SCAN puts Gd's filled 4f states about 3 eV too high, and its empty ones too low.", "Energies are from the valence-band top, and states are counted down to −12 eV, or −17 for Gd 5d and I 5p. A shell may have gaps between its marks, so its centre is a mean and needn't be a level. Weight in a distant band can pull a mark far out, and the centre too.", "The shares of the highest filled and the lowest empty state are means over any states that are degenerate with them. Those within 0.3 eV can differ, since a flatter band nearby can outweigh that state.", "The rest of the states lies in shells that aren't named, such as most elements' outer s, or in no orbital, as between the atoms. Most metals' empty p shells aren't projected on, so their neighbours' counts and shares take in part of that weight.", "The d shell of Gd is wide enough to take in part of the neighbours' states, so its weight in the filled states can be too high.", "These states are calculated without spin–orbit coupling, which would split Gd 4f and I 5p.", "The remaining notes are on the crystal's structure and ground state.", "The gap of a halide in r²SCAN+rVV10 is typically 25 to 35% too narrow, by our tests.", "With spin–orbit coupling a gap in r²SCAN+rVV10 is usually too narrow, so it needn't be nearer the real one than the gap without.", "r²SCAN+rVV10 can choose the wrong magnetic order, or give one to a crystal that really has none."], "caution": "The crystal's structure or ground state is in some doubt; see the notes after the results.", "values": {"filled_shells": {"Gd 5d": {"electrons_per_atom": 1.8, "centre_eV": null, "lower_mark_eV": null, "upper_mark_eV": -1.2}, "Gd 4f": {"electrons_per_atom": 7.1, "centre_eV": -4.81, "lower_mark_eV": -4.8, "upper_mark_eV": -4.8}, "I 5p": {"electrons_per_atom": 5.2, "centre_eV": -1.62, "lower_mark_eV": -3.0, "upper_mark_eV": -0.4}}, "shares_within_0.3_eV_of_the_valence_band_top_percent": {"I 5p": 98, "Gd 5d": 1, "the rest": 1}, "shares_within_0.3_eV_of_the_conduction_band_bottom_percent": {"I 5p": 89, "Gd 5d": 2, "Gd 4f": 1, "the rest": 8}, "shares_of_the_highest_filled_state_percent": {"I 5p": 98, "Gd 5d": 1, "the rest": 1}, "shares_of_the_lowest_empty_state_percent": {"I 5p": 89, "Gd 5d": 2, "the rest": 9}}, "structure": {"cell": {"a": 7.617, "b": 13.097, "c": 10.395, "beta": 101.83}, "sites": [["Gd", "4g", 0, 0.1684, 0], ["I", "4i", 0.107, 0, 0.8274], ["I", "4i", 0.3309, 0, 0.5174], ["I", "8j", 0.126, 0.327, 0.8248]], "relaxed_in": "r²SCAN+rVV10", "starting_structure": "a calculated one from the Open Quantum Materials Database"}, "ground_state": {"method": "r²SCAN+rVV10", "program": "our DFT code", "energy_above_hull_meV_per_atom": 71, "magnetic_order": "antiferromagnetic"}, "notes_on_the_results": {"notes": ["Part of Gd 5d lies far down, among the s bands, which pull its lower mark down to −10.4 eV, and can pull its centre too, which comes out at −2.74 eV, so neither is given as a value.", "The remaining notes are on the crystal's structure and ground state.", "The crystal's relaxation moved far from the starting structure."]}, "run_times": {"this_property": ["Our DFT code, r²SCAN+rVV10 single point with density of states (10 atoms, 48 k-points, 486-point k-mesh for the density of states, spin-polarised): 5.3 min on 16 vCPUs (Intel Xeon)."]}}